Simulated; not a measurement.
{"formula": "Ir2In3", "space_group": "P-3m1", "property": "optical response and colour of a metal", "method": {"name": "r²SCAN", "program": "dft", "known_error": "In our tests on 21 metals, its reflectance near 633 nm missed the measured one by 4 percentage points in the median, but by 19 to 28 in copper, TiN and AuAl₂, and in an earlier test by 38 in VN."}, "notes": ["The spectrum is that of independent particles, without local fields or spin–orbit coupling. The free electrons' damping isn't calculated, but taken as 0.1 eV. The transitions between bands are smeared by 0.1 eV, and their lifetimes, which would smooth peaks and dips, are left out.", "A reflectance is a flat surface's at normal incidence, and the colour is that of its mirror reflection in daylight. They and ε are means over polarisations. The film is free-standing and has that mean ε, and the sunlight is AM1.5G. The sphere is far smaller than the wavelength, and a value for a range is a mean over photon energy.", "The lowest plasmon is taken as the first energy at which ε₁ rises through zero with an ε₂ under 2, or under 5 if that zero is sharp. The strongest peak of energy loss can lie far higher. Over 8 eV ε₁ often grazes zero, so the plasmon can be many eV wide, and another zero could have counted. Its energy hasn't been tested against measurement."], "values": {"unscreened_plasma_energy_of_free_electrons_eV": 5.38, "least_unscreened_plasma_energy_over_polarisations_eV": 4.19, "polarisation_of_plasmon_and_onset": "across c", "lowest_plasmon_eV": 12.59, "interband_onset_eV": null, "reflectance_percent": {"450 nm": 37, "550 nm": 47, "633 nm": 49, "650 nm": 51}, "permittivity_at_633_nm": {"ε1": -1.9, "ε2": 11}, "interband_ε2": {"0.5 eV": 41, "0.75 eV": 28, "1 eV": 25, "1.25 eV": 20, "1.5 eV": 15, "2 eV": 11, "3 eV": 8.2, "5 eV": 8.5}, "plasmonic_quality_−ε1/ε2_at_633_nm": 0.17, "colour_CIELAB": {"L*": 73, "a*": -2, "b*": 9, "C*": 9}, "sunlight_absorbed_by_an_opaque_piece_percent": 42, "daylight_through_a_10_nm_film_percent": 38, "width_of_hyperbolic_range_eV": 0.0, "absorption_of_a_small_sphere_in_water_um2_per_um3": {"400 to 700 nm": 23, "700 to 1350 nm": 7.0}, "mean_interband_ε2_from_800_to_2500_nm": 24}, "structure": {"cell": {"a": 4.509, "c": 5.517}, "sites": [["Ir", "2d", "1/3", "2/3", 0.1497], ["In", "1a", 0, 0, 0], ["In", "2d", "1/3", "2/3", 0.6435]], "relaxed_in": "r²SCAN", "starting_structure": "a calculated one from the Alexandria database"}, "ground_state": {"method": "r²SCAN", "program": "dft", "energy_above_hull_meV_per_atom": 24, "magnetic_order": "none"}, "notes_on_the_results": {"notes": ["The free electrons' plasma energy is 5.38 eV (5.9 across c and 4.2 along c). The plasmon is given for light polarised across c, where the crystal conducts best. That polarisation's ε₁ first rises through zero at 2.78 eV, but with an ε₂ of 7.8 that is too damped to count as a plasmon. The lowest zero that is sharp, or has little loss, is the plasmon at 12.59 eV.", "Up to 8 eV, the mean ε₂ of the transitions between bands has a local peak of 12 at 5.9 eV. For light polarised across c, the ε₂ of the transitions between bands is already over 1 at 0.3 eV, the lowest energy that is looked at, so no onset is given. A clear window, in which it stays under 1 just above the plasmon, is looked for only where the plasmon lies under 5 eV.", "At 633 nm, by axis, ε is −3.1 + 9.7i across c and 0.56 + 13i along c. Depending on the polarisation, it reflects 50% across c and 46% along c, a contrast of 4 points.", "The absorption of a small sphere of it in water has no strong, clear peak between 0.5 and 5 eV. The sphere's plasmon needs ε₁ near −3.5 and a small ε₂.", "From 1.85 eV to 2.78 eV, ε₁ is negative for one polarisation and positive for another, and that is the widest of several such stretches. But to count as hyperbolic it has to be larger in size than ε₂ in both, and no such range is 0.05 eV wide. Within that stretch it comes nearest at 2.46 eV, where ε is −2.0 + 9.1i across c and 2.1 + 9.4i along c."]}, "run_times": {"this_property": ["r²SCAN single point with independent-particle optics (5 atoms, 800 k-points, 39 empty bands): 5.8 min on 4 vCPUs (AMD EPYC)."]}}